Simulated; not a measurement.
{"formula": "Rb4MnSbCl12", "space_group": "P4/mmm", "property": "band gap", "method": {"name": "HSE06, without phonons or spin–orbit coupling, but for the values that name the coupling", "program": "dft", "known_error": "In our tests on 44 magnetic insulators of 3d metals, HSE06 missed the measured gap, mostly an edge of absorption, by 0.7 eV on average, and was usually too wide."}, "notes": ["HSE06 can hold up moments and open a false gap in a compound that is really a metal, as many with one d electron or a mixed valence are.", "That is with the moments along c, and is only an estimate, since a magnet's band edges may be other states in the two methods.", "The remaining notes are on the crystal's structure and ground state.", "r²SCAN+U+rVV10 can choose the wrong magnetic order, or give one to a crystal that really has none."], "caution": "The crystal's structure or ground state is in some doubt; see the notes after the results.", "structure": {"cell": {"a": 7.124, "c": 9.708}, "sites": [["Rb", "4i", 0, 0.5, 0.2206], ["Mn", "1a", 0, 0, 0], ["Sb", "1d", 0.5, 0.5, 0.5], ["Cl", "2g", 0, 0, 0.2369], ["Cl", "2h", 0.5, 0.5, 0.2553], ["Cl", "4j", 0.2433, 0.2433, 0], ["Cl", "4k", 0.2613, 0.2613, 0.5]], "relaxed_in": "r²SCAN+U+rVV10 (U = 1.7 eV on Mn)", "starting_structure": "a guess, made by putting other elements into another crystal's structure, and relaxing or resizing it with learned potentials"}, "values": {"band_gap_eV": 1.01, "gap_type": null, "least_direct_gap_eV": null, "band_gap_with_spin_orbit_eV": 1.01, "sizes_of_the_largest_moments_within_atomic_spheres_μB": {"Mn": 3.73}}, "ground_state": {"method": "r²SCAN+U+rVV10", "program": "dft", "energy_above_hull_meV_per_atom": 0, "band_gap_eV": 0.19, "band_gap_with_spin_orbit_eV": 0.19, "magnetic_order": "antiferromagnetic"}, "notes_on_the_results": {"notes": ["Whether the gap is direct is left open, since the calculated cell, of 36 atoms, is nearly 8 copies of a smaller one, whose bands it folds together.", "Spin–orbit coupling doesn't change the gap in r²SCAN+U+rVV10 on this structure, and so is taken not to change HSE06's.", "The coupling changes the ground state's gap by at most a third, and on average narrows its direct gaps by under a third of the least one, so the bands are taken not to be inverted by it.", "The remaining notes are on the crystal's structure and ground state.", "The ground state's band edges weren't searched for again with spin–orbit coupling, so its gap with that may be too wide."]}, "run_times": {"this_property": ["HSE06 single point with band energies, 2 runs (36 atoms, 8 k-points, spin-polarised): 75 s (bands at 2 k-points) and 99 s (bands at 3 k-points) on 32 vCPUs (Intel Xeon)."]}}